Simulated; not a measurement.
{"formula": "UO3", "space_group": "P2_1/m", "property": "relaxed structure and ground state", "method": {"name": "rev-vdW-DF2", "program": "VASP 6.6.1", "in_general": "The crystal is relaxed with density functional theory in VASP, a plane-wave PAW code, using rev-vdW-DF2, a nonlocal van der Waals functional, with spin. DFT starts from a learned potential's guess (PET-MAD or PET-OMat) where that lies near the starting structure, and from the starting structure too where the guess goes far. A few collinear magnetic orders are tried wherever a moment survives, and the relaxation keeps the starting symmetry unless such an order lowers it. All this is at 0 K, for perfectly ordered crystals, without zero-point energy, spin–orbit coupling or a Hubbard U. VASP gives the energies, forces and stresses, and our own optimiser moves the atoms and the cell, with the stress corrected for the finite cutoff."}, "notes": ["Uranium has no stable isotope, so this crystal is radioactive."], "structure": {"cell": {"a": 4.081, "b": 14.224, "c": 10.596, "beta": 94.19}, "sites": [["U", "2a", 0, 0, 0], ["U", "2e", 0.0799, 0.25, 0.3144], ["U", "2e", 0.1948, 0.25, 0.8041], ["U", "4f", 0.4297, 0.5201, 0.6934], ["O", "2d", 0.5, 0, 0.5], ["O", "2e", 0.0487, 0.25, 0.1444], ["O", "2e", 0.124, 0.25, 0.4839], ["O", "2e", 0.5273, 0.25, 0.9255], ["O", "2e", 0.8192, 0.25, 0.7023], ["O", "4f", 0.0066, 0.6165, 0.0765], ["O", "4f", 0.0639, 0.0511, 0.2665], ["O", "4f", 0.3575, 0.115, 0.7114], ["O", "4f", 0.4216, 0.6614, 0.6739], ["O", "4f", 0.4709, 0.5302, 0.8938]], "relaxed_in": "rev-vdW-DF2", "starting_structure": "a calculated one from the Materials Project", "before_relaxation": {"space_group": "P2_1", "cell": {"a": 4.075, "b": 14.51, "c": 10.486, "beta": 97.48}, "sites": [["U", "2a", 0.0026, 0, 0.0014], ["U", "2a", 0.1602, 0.2358, 0.343], ["U", "2a", 0.2017, 0.252, 0.8015], ["U", "2a", 0.3447, 0.516, 0.6656], ["U", "2a", 0.3854, 0.9759, 0.6992], ["O", "2a", 0.0043, 0.3843, 0.9243], ["O", "2a", 0.0177, 0.1187, 0.939], ["O", "2a", 0.0927, 0.455, 0.2278], ["O", "2a", 0.0971, 0.2404, 0.1706], ["O", "2a", 0.1527, 0.0534, 0.3279], ["O", "2a", 0.1982, 0.7441, 0.2976], ["O", "2a", 0.2248, 0.2359, 0.516], ["O", "2a", 0.2964, 0.496, 0.472], ["O", "2a", 0.3094, 0.3791, 0.7009], ["O", "2a", 0.3385, 0.6628, 0.6505], ["O", "2a", 0.3519, 0.1046, 0.7177], ["O", "2a", 0.3561, 0.8448, 0.6577], ["O", "2a", 0.4229, 0.5304, 0.8604], ["O", "2a", 0.4525, 0.7546, 0.0733], ["O", "2a", 0.4613, 0.9755, 0.9102]]}}, "values": {"volume_Å3_per_atom": 15.34, "density_g_per_cm3": 7.74, "formation_energy_eV_per_atom": -3.051, "band_gap_eV": 1.43, "least_direct_gap_eV": 1.43, "magnetic_order": "none"}, "notes_on_the_results": {"notes": ["Relaxed UO₃: space group P2_1/m, 40 atoms in the primitive cell, 15.34 Å³ per atom, 7.74 g/cm³", "The crystal began in space group P2_1 with 40 atoms in the primitive cell, and ended within 0.03 Å of this higher symmetry.", "Neighbours: U1 and U2 have 8 O (2 at 1.79 to 1.84, 4 at 2.34 to 2.41 and 2 at 2.87 to 2.91 Å, the nearest two 178 to 180° apart). U3 has 7 O (2 at 1.80 to 1.81, 4 at 2.28 to 2.46 and 1 at 2.84 Å, the nearest two 171° apart) [1 more O at 3.10 Å]. U4 has 6 O at 1.96 to 2.13 Å. O1 has 2 U at 2.11 Å (180° apart). O2, O3 and O4 have 1 U at 1.79 to 1.80 Å. O5 has 2 U at 1.81 and 2.84 Å (121° apart). O6 and O8 have 2 U (1 at 1.84 to 1.96 and 1 at 2.28 to 2.46 Å) (157 to 158° apart). O7 has 4 U (2 at 2.13, 1 at 2.87 and 1 at 2.91 Å, the nearest two 147° apart). O9 has 3 U (1 at 2.02, 1 at 2.39 and 1 at 2.41 Å). O10 has 3 U (1 at 2.12, 1 at 2.34 and 1 at 2.40 Å). The shortest U–U distance is 3.81 Å.", "DFT ends in this structure both from the starting structure and from a learned potential's guess.", "Formation energy: −3.051 eV per atom, from α-U (space group Cmcm) and O₂ molecules.", "Magnetism: no moments survive from a start with parallel spins.", "Band gap (rev-vdW-DF2): 1.43 eV, direct, at Γ. The conduction bands are as low at the zone-boundary point k = (0, 0, 0.5), to within 0.01 eV. Spin–orbit coupling, which is left out, may narrow this gap, as it does those of UO₃'s forms by 0.4 to 1.0 eV (Wei et al., 2025). Here k is in the reciprocal axes of the conventional cell."]}, "run_times": {"this_calculation": ["The learned potential PET-OMat, first guess at the structure, which DFT may not use (40 atoms): 12 s on 4 vCPUs (Intel Xeon).", "VASP, rev-vdW-DF2 single point, 2 runs (40 atoms, 8 k-points, spin-polarised, light settings): 5.2 to 7.5 min each on 32 vCPUs.", "The learned potential PET-OMat, finite-difference Hessian to precondition DFT's relaxation, 4 runs (40 atoms): 19 to 24 s each on 4 vCPUs, summing to 83 s.", "VASP, rev-vdW-DF2 relaxation, 4 runs (40 atoms): from 12 min (8 k-points, 3 steps) to 67 min (8 k-points, 13 steps) on 32 vCPUs, summing to 2.5 h.", "VASP, rev-vdW-DF2 single point with band energies (40 atoms, 20 k-points, bands at 55 k-points): 17 min on 32 vCPUs (AMD EPYC).", "Together these used 97 vCPU-hours."]}}